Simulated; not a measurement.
{"formula": "TlHg2UI6", "space_group": "R-3", "property": "altermagnetism and spin splitting", "method": {"name": "r²SCAN+U (U = 1 eV on uranium)", "program": "dft", "known_error": "Its classing of a given order agreed with a second analysis for all 137 antiferromagnets in our tests, so it is as sure as the calculated order and structure."}, "notes": ["These values belong to the calculated collinear order, which may well not be the real one, and another order would have others.", "The values leave out spin–orbit coupling.", "The remaining notes are on the crystal's structure and ground state.", "The moments on uranium are the spins alone, without the orbital moment, which opposes the spin and is usually as large or larger. The real moments on uranium, and their order, may be quite different, or they may vanish.", "In our tests on UO₂, CeO₂ and CeF₃, the gap in r²SCAN+U was about 1 to 3 eV too narrow (against the measured gaps in Chen and Kaltsoyannis, J. Phys. Chem. C 126, 11426, 2022; Lukens et al., Chemical Science, 2023; and Itoh et al., Journal of Luminescence, 2009).", "r²SCAN+U can choose the wrong magnetic order, or give one to a crystal that really has none."], "caution": "The crystal's structure or ground state is in some doubt; see the notes after the results.", "structure": {"cell": {"a": 9.453, "c": 17.465}, "sites": [["Tl", "3a", 0, 0, 0], ["Hg", "6c", 0, 0, 0.1964], ["U", "3b", 0, 0, 0.5], ["I", "18f", 0.0325, 0.2702, 0.5954]], "relaxed_in": "r²SCAN+U (U = 1 eV on uranium)", "starting_structure": "a calculated one from the Alexandria database"}, "values": {"is_altermagnet": false, "largest_spin_moment_within_a_sphere_μB": 1.59}, "ground_state": {"method": "r²SCAN+U", "program": "dft", "energy_above_hull_meV_per_atom": 175, "magnetic_order": "antiferromagnetic"}, "notes_on_the_results": {"notes": ["In the calculated order, spins are opposed in 2/3 of the U–U pairs at 7.98 Å and in 2/3 at 9.45 Å. The real crystal's pattern can be another.", "It isn't an altermagnet, since a translation takes one spin's atoms to the other's, which makes the two spins' bands the same at every k-point. None of the orders that were searched is one.", "The remaining notes are on the crystal's structure and ground state.", "The ground state's band edges weren't searched for again with spin–orbit coupling, so its gap with that may be too wide."]}}